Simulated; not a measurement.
{"formula": "Tl2U3TiO12", "space_group": "R-3m", "property": "relaxed structure and formation energy", "method": {"name": "r²SCAN", "program": "dft", "known_error": "On compounds of Pa to Cm in our tests, with or without rVV10, it missed over 50 measured formation enthalpies by 0.07 to 0.08 eV per atom and 147 volumes by 2.2% on average. Its competing phases and elements may have used any of our builds. Put on one zero, their energies agreed within 0.13 meV per atom in nine of ten, but about one magnetic run in fifty ended in another state."}, "notes": ["A learned potential took the relaxation's first steps, and DFT finished it. No distortion of lower symmetry was looked for, except any that an order of spins or orbitals brings, so the crystal may be unstable against one.", "The values with spin–orbit coupling rest on a further run, with no atom moved. All the others leave it out. With Pa to Cm we haven't tested the coupling's effect on the formation energy against measurement, and it can differ much between functionals and between programs.", "The hull is built from a list of measured and predicted phases of these elements, in the same method. Most of those were relaxed by a learned potential and then loosely by DFT, which in a few left the potential's cell as it was.", "In our tests the cohesive energies of 22 transition metals missed by 0.4 eV per atom on average, and a compound carries its elements' errors in proportion.", "In our tests the cohesive energies of Th to Cm missed by up to 1 eV per atom.", "Without spin–orbit coupling, which lowers free atoms of Tl, Pb, Bi and Po, the cohesive energy is too high.", "A label such as O1 counts that element's sites, in the structure's order.", "Our list of phases has no other structure of this formula, so none was compared.", "Uranium has no stable isotope, so this crystal is radioactive.", "Where empty 5f levels set the gap, that in r²SCAN can be far narrower than a hybrid functional's, and we haven't tested it against measurement.", "With spin–orbit coupling a gap in r²SCAN is usually too narrow, so it needn't be nearer the real one than the gap without."], "values": {"formation_energy_eV_per_atom": -2.848, "energy_above_hull_meV_per_atom": 62, "cohesive_energy_eV_per_atom": 6.14, "band_gap_eV": 1.97, "gap_is_direct": false, "least_direct_gap_eV": 2.06, "density_g_per_cm3": 7.07, "volume_Å3_per_atom": 17.79, "magnetic_order": "none", "formation_energy_with_spin_orbit_eV_per_atom": -2.87, "band_gap_with_spin_orbit_eV": 1.48, "least_direct_gap_with_spin_orbit_eV": 1.59, "dimensions_of_bonding": 3, "is_polar": false, "nearest_neighbours_Å": {"Ti–O": 1.95, "U–O": 1.99, "Tl–O": 3.02}, "neighbours": {"Tl": "6 O (3 at 3.02 and 3 at 3.17 Å) [3 more O at 3.68 Å]", "U": "6 O (2 at 1.99 and 4 at 2.12 Å) [UO₆ octahedron, angles 87 to 93°]", "Ti": "6 O at 1.95 Å [TiO₆ octahedron]", "O1": "1 Ti at 1.95 Å, 1 U at 1.99 Å and 1 Tl at 3.17 Å", "O2": "2 U at 2.12 Å (136° apart) and 1 Tl at 3.02 Å"}, "shortest_distances_of_other_pairs_Å": {"U–Ti": 3.74, "Tl–U": 3.83, "U–U": 3.94}, "lowest_mixture_of_other_formulas": [{"formula": "Tl2U2O7", "space_group": "Imma", "share_of_atoms": 0.611, "formation_energy_eV_per_atom": -2.669, "structure_is_by_analogy": true}, {"formula": "UTiO5", "space_group": "C2/c", "share_of_atoms": 0.389, "formation_energy_eV_per_atom": -3.289, "structure_is_by_analogy": true}], "energy_above_that_mixture_meV_per_atom": 62}, "structure": {"cell": {"a": 7.885, "c": 17.843}, "sites": [["Tl", "6c", 0, 0, 0.3394], ["U", "9d", 0.5, 0, 0.5], ["Ti", "3a", 0, 0, 0], ["O", "18h", 0.1184, 0.8816, 0.9387], ["O", "18h", 0.1232, 0.8768, 0.1985]], "relaxed_in": "r²SCAN", "before_relaxation": {"source": "a calculated one from the Alexandria database", "space_group": "R-3m", "cell": {"a": 7.938, "c": 18.037}, "sites": [["Tl", "6c", 0, 0, 0.3407], ["U", "9d", 0.5, 0, 0.5], ["Ti", "3a", 0, 0, 0], ["O", "18h", 0.1187, 0.8813, 0.9386], ["O", "18h", 0.1235, 0.8765, 0.1972]]}}, "notes_on_the_results": {"notes": ["Through its 6 O, Tl shares faces with 3 U, and corners with 3 Ti. Through its 6 O, U shares faces with 2 Tl, and corners with 4 U (U–O–U 136°) and 2 Ti. Through its 6 O, Ti shares corners with 6 Tl and 6 U.", "The formation energy is relative to hcp Tl, α-U, ω-Ti (lower in r²SCAN than its usual form) and O₂ molecules.", "No moments survive from a start with parallel spins.", "The band gap is indirect, from a point near k = (0.29, 0, 0.01) to the zone-boundary point k = (0, 0, 1.5). The least direct gap lies at a point near k = (0.29, 0, 0.01). Here k is in the reciprocal axes of the conventional cell."]}, "run_times": {"relaxation_and_ground_state": ["The learned potential PET-OMat, first guess at the structure, which DFT may not use (18 atoms): 12 s on 4 vCPUs (AMD EPYC).", "r²SCAN single point, 3 runs (18 atoms): from 14 s (3×3×3 k-mesh) to 22 s (3×3×3 k-mesh, spin-polarised) on 4 vCPUs (Intel Xeon), summing to 57 s.", "r²SCAN relaxation (18 atoms, 3×3×3 k-mesh, 6 steps): 77 s on 4 vCPUs (Intel Xeon).", "r²SCAN single point with band energies (18 atoms, 3×3×3 k-mesh, bands at 51 k-points): 8 s on 16 vCPUs (Intel Xeon).", "r²SCAN single point with band energies (18 atoms, 3×3×3 k-mesh, bands at 22 k-points): 20 s on 4 vCPUs (Intel Xeon).", "r²SCAN+SOC single point with band energies, 2 runs (18 atoms, 3×3×3 k-mesh): 12 s (with a search for the band edges over many further k-points) and 15 s (bands at 10 k-points) on 16 vCPUs (Intel Xeon).", "Together these used 20 vCPU-minutes."]}}